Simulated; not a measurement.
{"formula": "LaRuSn", "space_group": "Pnma", "property": "orbital make-up of the electronic states", "method": {"name": "r²SCAN, with Löwdin's projections of the states", "program": "our DFT code", "known_error": "In our tests on 61 crystals, our DFT code and VASP agreed within 0.05 eV on a centre and 1 point on a share nine times in ten, but another choice of orbitals often changes a share by 10 to 60% of itself, and typically moves a centre by 0.1 eV, or by 0.3 for an early metal's d and 0.7 for a metal's p."}, "notes": ["Our DFT code projects the states on free atoms' orbitals, made orthogonal by Löwdin's method, and our own script averages over energy, so counts and shares are approximate.", "A shell's centre is the mean energy of the middle 80% of its filled states, over all its element's atoms, and its marks are the means around their 10% and 90% points. Its count includes its share of the bonds, so a formally empty shell has one too.", "Energies are from the Fermi level, and states are counted down to −12 eV, or −17 for La 5d, Sn 5s and Sn 5p. A shell may have gaps between its marks, so its centre is a mean and needn't be a level. Weight in a distant band can pull a mark far out, and the centre too.", "Densities of states are of both spins, and are converged to about 5%, except beside narrow peaks and in dips. Those at the Fermi level are averaged over about 0.1 eV, so beside a steep edge they take in its tail.", "The rest of the states lies in shells that aren't named, such as most elements' outer s, or in no orbital, as between the atoms. Most metals' empty p shells aren't projected on, so their neighbours' counts and shares take in part of that weight.", "The d shell of La is wide enough to take in part of the neighbours' states, so its weight in the filled states and at the Fermi level can be too high.", "The f shell of La is empty in the free atom, so its count is mixed in from other states, and its weight in the filled states and at the Fermi level depends much on the projection.", "These states are calculated without spin–orbit coupling, which would split Sn 5p."], "structure": {"cell": {"a": 7.35, "b": 4.91, "c": 7.713}, "sites": [["La", "4c", 0.0449, 0.25, 0.1729], ["Ru", "4c", 0.2659, 0.25, 0.9364], ["Sn", "4c", 0.144, 0.25, 0.5942]], "relaxed_in": "r²SCAN", "starting_structure": "a calculated one from the Alexandria database"}, "values": {"filled_shells": {"La 5d": {"electrons_per_atom": 2.3, "centre_eV": -2.21, "lower_mark_eV": -6.0, "upper_mark_eV": -0.4}, "La 4f": {"electrons_per_atom": 0.3, "centre_eV": -1.53, "lower_mark_eV": -3.0, "upper_mark_eV": -0.3}, "Ru 4d": {"electrons_per_atom": 7.5, "centre_eV": -1.79, "lower_mark_eV": -3.2, "upper_mark_eV": -0.7}, "Sn 5s": {"electrons_per_atom": 1.3, "centre_eV": -7.55, "lower_mark_eV": -8.4, "upper_mark_eV": -4.5}, "Sn 5p": {"electrons_per_atom": 2.6, "centre_eV": -2.61, "lower_mark_eV": -5.6, "upper_mark_eV": -0.5}}, "states_at_the_fermi_level_per_eV_per_atom": 0.66, "mean_states_per_eV_per_atom_in_ranges_from_the_fermi_level": {"−1.5 to 0 eV": 1.09, "−0.3 to 0 eV": 0.74, "0 to 0.3 eV": 0.57, "0 to 1.5 eV": 0.5}, "shares_at_the_fermi_level_percent": {"Ru 4d": 36, "Sn 5p": 26, "La 5d": 25, "La 4f": 4, "Sn 5s": 2, "the rest": 7}, "states_at_the_fermi_level_per_eV_per_atom_of_its_element": {"La 5d": 0.5, "La 4f": 0.083, "Ru 4d": 0.71, "Sn 5s": 0.039, "Sn 5p": 0.52}}, "ground_state": {"method": "r²SCAN", "program": "our DFT code", "energy_above_hull_meV_per_atom": 62, "magnetic_order": "none"}, "notes_on_the_results": {"notes": ["Within 1.5 eV of the Fermi level the density of states, per eV and atom and averaged over about 0.1 eV, is highest (1.90) at the lower end of that range. Within 1.5 eV of the Fermi level it is lowest (0.20) at +0.80 eV.", "The remaining notes are on the crystal's structure and ground state.", "The crystal lies 62 meV per atom above another structure of this formula, one built by analogy with a form of CeRuSn, in space group C2/m."]}, "run_times": {"this_property": ["Our DFT code, r²SCAN single point with density of states (12 atoms, 175 k-points, 1,134-point k-mesh for the density of states): 60 s on 16 vCPUs (Intel Xeon)."]}}